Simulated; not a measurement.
{"formula": "SrCaP2", "space_group": "P-62m", "property": "band gap", "method": {"name": "HSE06, without phonons or spin–orbit coupling, but for the values that name the coupling", "program": "dft", "known_error": "In our tests on 150 semiconductors to which it gave 1 to 4 eV, HSE06 missed the measured gap by 0.3 eV on average, and was up to about 1 eV too narrow in ionic ones."}, "notes": ["HSE06's band edges were sought on its k-mesh, at points where the ground state's bands lie at or near their edges, and where its own levels pointed to a narrower gap. So a place that symmetry doesn't fix is usually taken from those bands, and is only rough.", "Coordinates of k are in the reciprocal axes of the conventional cell."], "values": {"band_gap_eV": 1.13, "gap_type": "indirect", "valence_top_at": "Γ", "conduction_bottom_at": "A", "least_direct_gap_eV": 1.83, "least_direct_gap_at": "near k = (0.29, 0, 0)", "band_gap_with_spin_orbit_eV": 1.12}, "structure": {"cell": {"a": 7.794, "c": 5.924}, "sites": [["Sr", "3f", 0.3618, 0, 0], ["Ca", "3g", 0.6927, 0, 0.5], ["P", "2e", 0, 0, 0.194], ["P", "4h", "1/3", "2/3", 0.3093]], "relaxed_in": "r²SCAN+rVV10", "starting_structure": "a calculated one, made by putting other elements into a structure from the Materials Project or the Crystallography Open Database and relaxing it with the learned potential PET-OMat"}, "ground_state": {"method": "r²SCAN+rVV10", "program": "dft", "energy_above_hull_meV_per_atom": 0, "band_gap_eV": 0.71, "magnetic_order": "none"}, "notes_on_the_results": {"notes": ["The gap with spin–orbit coupling is HSE06's, less the 0.01 eV that the coupling takes from the gap in r²SCAN on this structure."]}, "run_times": {"this_property": ["HSE06 single point with band energies (12 atoms, 80 k-points, bands at 7 k-points): 32 s on 16 vCPUs (AMD EPYC).", "r²SCAN single point, 2 runs (12 atoms): 8 s (36 k-points) and 18 s (175 k-points) on 4 vCPUs (AMD EPYC).", "r²SCAN single point with band energies (12 atoms, 96 k-points, bands at 65 k-points): 12 s on 16 vCPUs (AMD EPYC).", "r²SCAN single point with band energies, 2 runs (12 atoms, 96 k-points): 12 s (bands at 6 k-points) and 19 s (bands at 22 k-points) on 4 vCPUs (AMD EPYC).", "r²SCAN+SOC single point with band energies (12 atoms, 80 k-points, with a search for the band edges over many further k-points): 37 s on 16 vCPUs (AMD EPYC).", "Together these used 25 vCPU-minutes.", "Of these, the runs added for a study of the band edges with spin–orbit coupling (methods run: r²SCAN, r²SCAN+SOC) used 17 vCPU-minutes.", "A calculation may also rest on runs that weren't added for it."]}}